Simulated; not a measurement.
{"series": "A molecule breaks one of a surface atom's bonds (the etchant: H₂O; the proton's relay: none; the surface: β-Si₃N₄(0001) with 6.0 NH₂ and 6.0 NH per nm²; the site: 1; the atom's end groups at first: F; the kind of bond: one to the solid; the earlier steps' gas: HF)", "what_changes": "the number of earlier steps on that atom, and where an atom has unlike bonds the one that breaks", "about": "These values are gathered from the members' own records, and the series may have further members that aren't given here. A pair of members is compared in the methods that have both. The methods disagree on it if two put it in opposite orders, each by more than any stated margin, and it's otherwise too close to tell if one is within that margin. Signs are counted likewise. A percentage is null where the mean size is within the margin. Agreement between methods doesn't show that they're right.", "quantities": [{"quantity": "the barrier from the lowest earlier minimum on the surface to the saddle, in eV", "methods_and_checks": [{"for": ["0, (*N)₂(*NH)SiF, bond to *N (a back bond)", "0, (*N)₂(*NH)SiF, bond to *NH (a back bond)", "2, (*N)SiF₃, bond to *N (a back bond)"], "about": "Plane-wave PAW DFT on slabs in the DFT code, with no zero-point terms. A learned potential proposed the structures, r²SCAN+rVV10 converged them, and any other method is a single point on those. Where 17 saddles from the same search were set against experiments, mostly for small molecules on silicon and metals, r²SCAN+rVV10's energy from the gas was off by 0.38 eV on average (70% of their mean size), and too low in 16. Against seven measured activation energies of eliminations from silanes, halodisilanes and germanes in the gas, r²SCAN+rVV10 with zero-point terms was off by 0.18 eV on average (8%), and missed our mark on the changes between like reactions (0.28 eV off, or about 100% of their mean size). On those molecules ωB97M-V (7%) and CCSD(T) (5%) met our marks. The highest step of one atom's removal didn't predict the measured activation energies of eight whole etches of Si and SiO₂, and missed our mark. Three of those, all by halogens or their atoms, had a stage for which no path to a stable product was found, and the other five were off by 0.8 eV on average (about 80%). RPBE has no dispersion term, so can put a state that dispersion binds, as it does a large adsorbed molecule, far too high. The methods' agreement is therefore also counted without it. A value “on a cluster” is a hybrid's on the slab, corrected to the named method on a cluster that is cut from it, and so isn't independent of that hybrid's."}, {"for": ["1, (*N)₂SiF₂, bond to *N (a back bond)"], "about": "Plane-wave PAW DFT on slabs in the DFT code, with no zero-point terms. A learned potential proposed the structures, r²SCAN+rVV10 converged them, and any other method is a single point on those. Where 17 saddles from the same search were set against experiments, mostly for small molecules on silicon and metals, r²SCAN+rVV10's energy from the gas was off by 0.38 eV on average (70% of their mean size), and too low in 16. Against seven measured activation energies of eliminations from silanes, halodisilanes and germanes in the gas, r²SCAN+rVV10 with zero-point terms was off by 0.18 eV on average (8%), and missed our mark on the changes between like reactions (0.28 eV off, or about 100% of their mean size). On those molecules ωB97M-V (7%) and CCSD(T) (5%) met our marks. The highest step of one atom's removal didn't predict the measured activation energies of eight whole etches of Si and SiO₂, and missed our mark. Three of those, all by halogens or their atoms, had a stage for which no path to a stable product was found, and the other five were off by 0.8 eV on average (about 80%). RPBE has no dispersion term, so can put a state that dispersion binds, as it does a large adsorbed molecule, far too high. The methods' agreement is therefore also counted without it."}], "members": [{"member": "0, (*N)₂(*NH)SiF, bond to *N (a back bond)", "note": "Its own record lists a doubt.", "r²SCAN+rVV10": 1.73, "CCSD(T) on a cluster": 1.87, "HSE06-D3(BJ)": 1.82, "rev-vdW-DF2": 1.66, "RPBE": 1.82, "ωB97M-V": 1.8}, {"member": "0, (*N)₂(*NH)SiF, bond to *NH (a back bond)", "note": "Its own record lists a doubt. The bond may stay as a dative one, so this is an addition across it.", "r²SCAN+rVV10": 1.75, "CCSD(T) on a cluster": 1.96, "HSE06-D3(BJ)": 1.81, "rev-vdW-DF2": 1.69, "RPBE": 2.02, "ωB97M-V": 1.89}, {"member": "1, (*N)₂SiF₂, bond to *N (a back bond)", "note": "Its own record lists a doubt.", "r²SCAN+rVV10": 1.01, "HSE06-D3(BJ)": 1.09, "rev-vdW-DF2": 1.0, "RPBE": 1.35, "ωB97M-V": 1.14}, {"member": "2, (*N)SiF₃, bond to *N (a back bond)", "note": "Its own record lists a doubt. It counts from a form of the surface 0.13 eV below the prepared one.", "r²SCAN+rVV10": 1.11, "CCSD(T) on a cluster": 1.25, "HSE06-D3(BJ)": 1.18, "rev-vdW-DF2": 1.07, "RPBE": 1.08, "ωB97M-V": 1.21}], "agreement": {"margin": 0.03, "all methods but CCSD(T) on a cluster and RPBE": {"on_each_member's_sign": {"agree": 4, "disagree": 0}, "on_each_pair's_order": {"agree": 5, "disagree": 0, "too_close_to_tell": 1}}, "all methods": {"on_each_member's_sign": {"agree": 4, "disagree": 0}, "on_each_pair's_order": {"agree": 4, "disagree": 1, "too_close_to_tell": 1}}, "HSE06-D3(BJ) against r²SCAN+rVV10": {"on_each_member's_sign": {"agree": 4, "disagree": 0}, "on_each_pair's_order": {"agree": 5, "disagree": 0, "too_close_to_tell": 1}, "mean_difference": 0.075, "mean_absolute_difference_as_percent_of_the_mean_size": 5.4, "mean_absolute_difference_in_changes_between_members_as_percent_of_their_mean_size": 3.5}, "rev-vdW-DF2 against r²SCAN+rVV10": {"on_each_member's_sign": {"agree": 4, "disagree": 0}, "on_each_pair's_order": {"agree": 5, "disagree": 0, "too_close_to_tell": 1}, "mean_difference": -0.045, "mean_absolute_difference_as_percent_of_the_mean_size": 3.2, "mean_absolute_difference_in_changes_between_members_as_percent_of_their_mean_size": 7.0}, "ωB97M-V against r²SCAN+rVV10": {"on_each_member's_sign": {"agree": 4, "disagree": 0}, "on_each_pair's_order": {"agree": 5, "disagree": 0, "too_close_to_tell": 1}, "mean_difference": 0.11, "mean_absolute_difference_as_percent_of_the_mean_size": 7.9, "mean_absolute_difference_in_changes_between_members_as_percent_of_their_mean_size": 8.5}, "RPBE against r²SCAN+rVV10": {"on_each_member's_sign": {"agree": 4, "disagree": 0}, "on_each_pair's_order": {"agree": 4, "disagree": 1, "too_close_to_tell": 1}, "mean_difference": 0.168, "mean_absolute_difference_as_percent_of_the_mean_size": 13.0, "mean_absolute_difference_in_changes_between_members_as_percent_of_their_mean_size": 45.4}, "CCSD(T) on a cluster against r²SCAN+rVV10": {"on_each_member's_sign": {"agree": 3, "disagree": 0}, "on_each_pair's_order": {"agree": 2, "disagree": 0, "too_close_to_tell": 1}, "mean_difference": 0.163, "mean_absolute_difference_as_percent_of_the_mean_size": 10.7, "mean_absolute_difference_in_changes_between_members_as_percent_of_their_mean_size": 10.9}}}, {"quantity": "the largest rise on the whole way from the reactants to the products, any desorption included, in eV", "methods_and_checks": [{"for": ["0, (*N)₂(*NH)SiF, bond to *N (a back bond)", "0, (*N)₂(*NH)SiF, bond to *NH (a back bond)", "2, (*N)SiF₃, bond to *N (a back bond)"], "about": "Plane-wave PAW DFT on slabs in the DFT code, with no zero-point terms. A learned potential proposed the structures, r²SCAN+rVV10 converged them, and any other method is a single point on those. Where 17 saddles from the same search were set against experiments, mostly for small molecules on silicon and metals, r²SCAN+rVV10's energy from the gas was off by 0.38 eV on average (70% of their mean size), and too low in 16. Against seven measured activation energies of eliminations from silanes, halodisilanes and germanes in the gas, r²SCAN+rVV10 with zero-point terms was off by 0.18 eV on average (8%), and missed our mark on the changes between like reactions (0.28 eV off, or about 100% of their mean size). On those molecules ωB97M-V (7%) and CCSD(T) (5%) met our marks. The highest step of one atom's removal didn't predict the measured activation energies of eight whole etches of Si and SiO₂, and missed our mark. Three of those, all by halogens or their atoms, had a stage for which no path to a stable product was found, and the other five were off by 0.8 eV on average (about 80%). RPBE has no dispersion term, so can put a state that dispersion binds, as it does a large adsorbed molecule, far too high. The methods' agreement is therefore also counted without it. A value “on a cluster” is a hybrid's on the slab, corrected to the named method on a cluster that is cut from it, and so isn't independent of that hybrid's."}, {"for": ["1, (*N)₂SiF₂, bond to *N (a back bond)"], "about": "Plane-wave PAW DFT on slabs in the DFT code, with no zero-point terms. A learned potential proposed the structures, r²SCAN+rVV10 converged them, and any other method is a single point on those. Where 17 saddles from the same search were set against experiments, mostly for small molecules on silicon and metals, r²SCAN+rVV10's energy from the gas was off by 0.38 eV on average (70% of their mean size), and too low in 16. Against seven measured activation energies of eliminations from silanes, halodisilanes and germanes in the gas, r²SCAN+rVV10 with zero-point terms was off by 0.18 eV on average (8%), and missed our mark on the changes between like reactions (0.28 eV off, or about 100% of their mean size). On those molecules ωB97M-V (7%) and CCSD(T) (5%) met our marks. The highest step of one atom's removal didn't predict the measured activation energies of eight whole etches of Si and SiO₂, and missed our mark. Three of those, all by halogens or their atoms, had a stage for which no path to a stable product was found, and the other five were off by 0.8 eV on average (about 80%). RPBE has no dispersion term, so can put a state that dispersion binds, as it does a large adsorbed molecule, far too high. The methods' agreement is therefore also counted without it."}], "members": [{"member": "0, (*N)₂(*NH)SiF, bond to *N (a back bond)", "note": "Its own record lists a doubt.", "r²SCAN+rVV10": 1.73, "CCSD(T) on a cluster": 1.87, "HSE06-D3(BJ)": 1.82, "rev-vdW-DF2": 1.66, "RPBE": 1.82, "ωB97M-V": 1.8}, {"member": "0, (*N)₂(*NH)SiF, bond to *NH (a back bond)", "note": "Its own record lists a doubt. The bond may stay as a dative one, so this is an addition across it.", "r²SCAN+rVV10": 1.75, "CCSD(T) on a cluster": 1.96, "HSE06-D3(BJ)": 1.81, "rev-vdW-DF2": 1.69, "RPBE": 2.02, "ωB97M-V": 1.89}, {"member": "1, (*N)₂SiF₂, bond to *N (a back bond)", "note": "Its own record lists a doubt.", "r²SCAN+rVV10": 1.01, "HSE06-D3(BJ)": 1.09, "rev-vdW-DF2": 1.0, "RPBE": 1.35, "ωB97M-V": 1.14}, {"member": "2, (*N)SiF₃, bond to *N (a back bond)", "note": "Its own record lists a doubt. It counts from a form of the surface 0.13 eV below the prepared one.", "r²SCAN+rVV10": 1.11, "CCSD(T) on a cluster": 1.25, "HSE06-D3(BJ)": 1.18, "rev-vdW-DF2": 1.07, "RPBE": 1.08, "ωB97M-V": 1.21}], "agreement": {"margin": 0.03, "all methods but CCSD(T) on a cluster and RPBE": {"on_each_member's_sign": {"agree": 4, "disagree": 0}, "on_each_pair's_order": {"agree": 5, "disagree": 0, "too_close_to_tell": 1}}, "all methods": {"on_each_member's_sign": {"agree": 4, "disagree": 0}, "on_each_pair's_order": {"agree": 4, "disagree": 1, "too_close_to_tell": 1}}, "HSE06-D3(BJ) against r²SCAN+rVV10": {"on_each_member's_sign": {"agree": 4, "disagree": 0}, "on_each_pair's_order": {"agree": 5, "disagree": 0, "too_close_to_tell": 1}, "mean_difference": 0.075, "mean_absolute_difference_as_percent_of_the_mean_size": 5.4, "mean_absolute_difference_in_changes_between_members_as_percent_of_their_mean_size": 3.5}, "rev-vdW-DF2 against r²SCAN+rVV10": {"on_each_member's_sign": {"agree": 4, "disagree": 0}, "on_each_pair's_order": {"agree": 5, "disagree": 0, "too_close_to_tell": 1}, "mean_difference": -0.045, "mean_absolute_difference_as_percent_of_the_mean_size": 3.2, "mean_absolute_difference_in_changes_between_members_as_percent_of_their_mean_size": 7.0}, "ωB97M-V against r²SCAN+rVV10": {"on_each_member's_sign": {"agree": 4, "disagree": 0}, "on_each_pair's_order": {"agree": 5, "disagree": 0, "too_close_to_tell": 1}, "mean_difference": 0.11, "mean_absolute_difference_as_percent_of_the_mean_size": 7.9, "mean_absolute_difference_in_changes_between_members_as_percent_of_their_mean_size": 8.5}, "RPBE against r²SCAN+rVV10": {"on_each_member's_sign": {"agree": 4, "disagree": 0}, "on_each_pair's_order": {"agree": 4, "disagree": 1, "too_close_to_tell": 1}, "mean_difference": 0.168, "mean_absolute_difference_as_percent_of_the_mean_size": 13.0, "mean_absolute_difference_in_changes_between_members_as_percent_of_their_mean_size": 45.4}, "CCSD(T) on a cluster against r²SCAN+rVV10": {"on_each_member's_sign": {"agree": 3, "disagree": 0}, "on_each_pair's_order": {"agree": 2, "disagree": 0, "too_close_to_tell": 1}, "mean_difference": 0.163, "mean_absolute_difference_as_percent_of_the_mean_size": 10.7, "mean_absolute_difference_in_changes_between_members_as_percent_of_their_mean_size": 10.9}}}, {"quantity": "the saddle's energy from the gas, in eV", "methods_and_checks": [{"for": ["0, (*N)₂(*NH)SiF, bond to *N (a back bond)", "0, (*N)₂(*NH)SiF, bond to *NH (a back bond)", "2, (*N)SiF₃, bond to *N (a back bond)"], "about": "Plane-wave PAW DFT on slabs in the DFT code, with no zero-point terms. A learned potential proposed the structures, r²SCAN+rVV10 converged them, and any other method is a single point on those. Where 17 saddles from the same search were set against experiments, mostly for small molecules on silicon and metals, r²SCAN+rVV10's energy from the gas was off by 0.38 eV on average (70% of their mean size), and too low in 16. Against seven measured activation energies of eliminations from silanes, halodisilanes and germanes in the gas, r²SCAN+rVV10 with zero-point terms was off by 0.18 eV on average (8%), and missed our mark on the changes between like reactions (0.28 eV off, or about 100% of their mean size). On those molecules ωB97M-V (7%) and CCSD(T) (5%) met our marks. The highest step of one atom's removal didn't predict the measured activation energies of eight whole etches of Si and SiO₂, and missed our mark. Three of those, all by halogens or their atoms, had a stage for which no path to a stable product was found, and the other five were off by 0.8 eV on average (about 80%). RPBE has no dispersion term, so can put a state that dispersion binds, as it does a large adsorbed molecule, far too high. The methods' agreement is therefore also counted without it. A value “on a cluster” is a hybrid's on the slab, corrected to the named method on a cluster that is cut from it, and so isn't independent of that hybrid's."}, {"for": ["1, (*N)₂SiF₂, bond to *N (a back bond)"], "about": "Plane-wave PAW DFT on slabs in the DFT code, with no zero-point terms. A learned potential proposed the structures, r²SCAN+rVV10 converged them, and any other method is a single point on those. Where 17 saddles from the same search were set against experiments, mostly for small molecules on silicon and metals, r²SCAN+rVV10's energy from the gas was off by 0.38 eV on average (70% of their mean size), and too low in 16. Against seven measured activation energies of eliminations from silanes, halodisilanes and germanes in the gas, r²SCAN+rVV10 with zero-point terms was off by 0.18 eV on average (8%), and missed our mark on the changes between like reactions (0.28 eV off, or about 100% of their mean size). On those molecules ωB97M-V (7%) and CCSD(T) (5%) met our marks. The highest step of one atom's removal didn't predict the measured activation energies of eight whole etches of Si and SiO₂, and missed our mark. Three of those, all by halogens or their atoms, had a stage for which no path to a stable product was found, and the other five were off by 0.8 eV on average (about 80%). RPBE has no dispersion term, so can put a state that dispersion binds, as it does a large adsorbed molecule, far too high. The methods' agreement is therefore also counted without it."}], "members": [{"member": "0, (*N)₂(*NH)SiF, bond to *N (a back bond)", "note": "Its own record lists a doubt.", "r²SCAN+rVV10": 1.19, "CCSD(T) on a cluster": 1.4, "HSE06-D3(BJ)": 1.33, "rev-vdW-DF2": 1.21, "RPBE": 1.75, "ωB97M-V": 1.33}, {"member": "0, (*N)₂(*NH)SiF, bond to *NH (a back bond)", "note": "Its own record lists a doubt. The bond may stay as a dative one, so this is an addition across it.", "r²SCAN+rVV10": 1.21, "CCSD(T) on a cluster": 1.49, "HSE06-D3(BJ)": 1.32, "rev-vdW-DF2": 1.24, "RPBE": 1.96, "ωB97M-V": 1.41}, {"member": "1, (*N)₂SiF₂, bond to *N (a back bond)", "note": "Its own record lists a doubt.", "r²SCAN+rVV10": 0.39, "HSE06-D3(BJ)": 0.54, "rev-vdW-DF2": 0.46, "RPBE": 1.2, "ωB97M-V": 0.58}, {"member": "2, (*N)SiF₃, bond to *N (a back bond)", "note": "Its own record lists a doubt. It counts from a form of the surface 0.13 eV below the prepared one.", "r²SCAN+rVV10": 0.52, "CCSD(T) on a cluster": 0.74, "HSE06-D3(BJ)": 0.66, "rev-vdW-DF2": 0.57, "RPBE": 1.02, "ωB97M-V": 0.68}], "agreement": {"margin": 0.03, "all methods but CCSD(T) on a cluster and RPBE": {"on_each_member's_sign": {"agree": 4, "disagree": 0}, "on_each_pair's_order": {"agree": 5, "disagree": 0, "too_close_to_tell": 1}}, "all methods": {"on_each_member's_sign": {"agree": 4, "disagree": 0}, "on_each_pair's_order": {"agree": 4, "disagree": 1, "too_close_to_tell": 1}}, "HSE06-D3(BJ) against r²SCAN+rVV10": {"on_each_member's_sign": {"agree": 4, "disagree": 0}, "on_each_pair's_order": {"agree": 5, "disagree": 0, "too_close_to_tell": 1}, "mean_difference": 0.135, "mean_absolute_difference_as_percent_of_the_mean_size": 16.3, "mean_absolute_difference_in_changes_between_members_as_percent_of_their_mean_size": 3.8}, "rev-vdW-DF2 against r²SCAN+rVV10": {"on_each_member's_sign": {"agree": 4, "disagree": 0}, "on_each_pair's_order": {"agree": 5, "disagree": 0, "too_close_to_tell": 1}, "mean_difference": 0.0425, "mean_absolute_difference_as_percent_of_the_mean_size": 5.1, "mean_absolute_difference_in_changes_between_members_as_percent_of_their_mean_size": 5.4}, "ωB97M-V against r²SCAN+rVV10": {"on_each_member's_sign": {"agree": 4, "disagree": 0}, "on_each_pair's_order": {"agree": 5, "disagree": 0, "too_close_to_tell": 1}, "mean_difference": 0.173, "mean_absolute_difference_as_percent_of_the_mean_size": 20.8, "mean_absolute_difference_in_changes_between_members_as_percent_of_their_mean_size": 6.7}, "RPBE against r²SCAN+rVV10": {"on_each_member's_sign": {"agree": 4, "disagree": 0}, "on_each_pair's_order": {"agree": 4, "disagree": 1, "too_close_to_tell": 1}, "mean_difference": 0.655, "mean_absolute_difference_as_percent_of_the_mean_size": 79.2, "mean_absolute_difference_in_changes_between_members_as_percent_of_their_mean_size": 35.8}, "CCSD(T) on a cluster against r²SCAN+rVV10": {"on_each_member's_sign": {"agree": 3, "disagree": 0}, "on_each_pair's_order": {"agree": 2, "disagree": 0, "too_close_to_tell": 1}, "mean_difference": 0.237, "mean_absolute_difference_as_percent_of_the_mean_size": 24.3, "mean_absolute_difference_in_changes_between_members_as_percent_of_their_mean_size": 10.1}}}, {"quantity": "the adsorption energy, in eV", "methods_and_checks": [{"for": ["0, (*N)₂(*NH)SiF, bond to *N (a back bond)", "0, (*N)₂(*NH)SiF, bond to *NH (a back bond)", "2, (*N)SiF₃, bond to *N (a back bond)"], "about": "Plane-wave PAW DFT on slabs in the DFT code, with no zero-point terms. A learned potential proposed the structures, r²SCAN+rVV10 converged them, and any other method is a single point on those. Where 17 saddles from the same search were set against experiments, mostly for small molecules on silicon and metals, r²SCAN+rVV10's energy from the gas was off by 0.38 eV on average (70% of their mean size), and too low in 16. Against seven measured activation energies of eliminations from silanes, halodisilanes and germanes in the gas, r²SCAN+rVV10 with zero-point terms was off by 0.18 eV on average (8%), and missed our mark on the changes between like reactions (0.28 eV off, or about 100% of their mean size). On those molecules ωB97M-V (7%) and CCSD(T) (5%) met our marks. The highest step of one atom's removal didn't predict the measured activation energies of eight whole etches of Si and SiO₂, and missed our mark. Three of those, all by halogens or their atoms, had a stage for which no path to a stable product was found, and the other five were off by 0.8 eV on average (about 80%). RPBE has no dispersion term, so can put a state that dispersion binds, as it does a large adsorbed molecule, far too high. The methods' agreement is therefore also counted without it. A value “on a cluster” is a hybrid's on the slab, corrected to the named method on a cluster that is cut from it, and so isn't independent of that hybrid's."}, {"for": ["1, (*N)₂SiF₂, bond to *N (a back bond)"], "about": "Plane-wave PAW DFT on slabs in the DFT code, with no zero-point terms. A learned potential proposed the structures, r²SCAN+rVV10 converged them, and any other method is a single point on those. Where 17 saddles from the same search were set against experiments, mostly for small molecules on silicon and metals, r²SCAN+rVV10's energy from the gas was off by 0.38 eV on average (70% of their mean size), and too low in 16. Against seven measured activation energies of eliminations from silanes, halodisilanes and germanes in the gas, r²SCAN+rVV10 with zero-point terms was off by 0.18 eV on average (8%), and missed our mark on the changes between like reactions (0.28 eV off, or about 100% of their mean size). On those molecules ωB97M-V (7%) and CCSD(T) (5%) met our marks. The highest step of one atom's removal didn't predict the measured activation energies of eight whole etches of Si and SiO₂, and missed our mark. Three of those, all by halogens or their atoms, had a stage for which no path to a stable product was found, and the other five were off by 0.8 eV on average (about 80%). RPBE has no dispersion term, so can put a state that dispersion binds, as it does a large adsorbed molecule, far too high. The methods' agreement is therefore also counted without it."}], "members": [{"member": "0, (*N)₂(*NH)SiF, bond to *N (a back bond)", "note": "Its own record lists a doubt.", "r²SCAN+rVV10": -0.54, "CCSD(T) on a cluster": -0.47, "HSE06-D3(BJ)": -0.48, "rev-vdW-DF2": -0.45, "RPBE": -0.06, "ωB97M-V": -0.48}, {"member": "0, (*N)₂(*NH)SiF, bond to *NH (a back bond)", "note": "Its own record lists a doubt. The bond may stay as a dative one, so this is an addition across it.", "r²SCAN+rVV10": -0.54, "CCSD(T) on a cluster": -0.47, "HSE06-D3(BJ)": -0.48, "rev-vdW-DF2": -0.45, "RPBE": -0.06, "ωB97M-V": -0.48}, {"member": "1, (*N)₂SiF₂, bond to *N (a back bond)", "note": "Its own record lists a doubt.", "r²SCAN+rVV10": -0.62, "HSE06-D3(BJ)": -0.55, "rev-vdW-DF2": -0.54, "RPBE": -0.15, "ωB97M-V": -0.56}, {"member": "2, (*N)SiF₃, bond to *N (a back bond)", "note": "Its own record lists a doubt. It counts from a form of the surface 0.13 eV below the prepared one.", "CCSD(T) on a cluster": -0.52, "HSE06-D3(BJ)": -0.53, "rev-vdW-DF2": -0.5, "RPBE": -0.06, "ωB97M-V": -0.53}]}, {"quantity": "the reaction energy, in eV", "methods_and_checks": [{"for": ["0, (*N)₂(*NH)SiF, bond to *N (a back bond)", "0, (*N)₂(*NH)SiF, bond to *NH (a back bond)", "2, (*N)SiF₃, bond to *N (a back bond)"], "about": "Plane-wave PAW DFT on slabs in the DFT code, with no zero-point terms. A learned potential proposed the structures, r²SCAN+rVV10 converged them, and any other method is a single point on those. Where 17 saddles from the same search were set against experiments, mostly for small molecules on silicon and metals, r²SCAN+rVV10's energy from the gas was off by 0.38 eV on average (70% of their mean size), and too low in 16. Against seven measured activation energies of eliminations from silanes, halodisilanes and germanes in the gas, r²SCAN+rVV10 with zero-point terms was off by 0.18 eV on average (8%), and missed our mark on the changes between like reactions (0.28 eV off, or about 100% of their mean size). On those molecules ωB97M-V (7%) and CCSD(T) (5%) met our marks. The highest step of one atom's removal didn't predict the measured activation energies of eight whole etches of Si and SiO₂, and missed our mark. Three of those, all by halogens or their atoms, had a stage for which no path to a stable product was found, and the other five were off by 0.8 eV on average (about 80%). RPBE has no dispersion term, so can put a state that dispersion binds, as it does a large adsorbed molecule, far too high. The methods' agreement is therefore also counted without it. A value “on a cluster” is a hybrid's on the slab, corrected to the named method on a cluster that is cut from it, and so isn't independent of that hybrid's."}, {"for": ["1, (*N)₂SiF₂, bond to *N (a back bond)"], "about": "Plane-wave PAW DFT on slabs in the DFT code, with no zero-point terms. A learned potential proposed the structures, r²SCAN+rVV10 converged them, and any other method is a single point on those. Where 17 saddles from the same search were set against experiments, mostly for small molecules on silicon and metals, r²SCAN+rVV10's energy from the gas was off by 0.38 eV on average (70% of their mean size), and too low in 16. Against seven measured activation energies of eliminations from silanes, halodisilanes and germanes in the gas, r²SCAN+rVV10 with zero-point terms was off by 0.18 eV on average (8%), and missed our mark on the changes between like reactions (0.28 eV off, or about 100% of their mean size). On those molecules ωB97M-V (7%) and CCSD(T) (5%) met our marks. The highest step of one atom's removal didn't predict the measured activation energies of eight whole etches of Si and SiO₂, and missed our mark. Three of those, all by halogens or their atoms, had a stage for which no path to a stable product was found, and the other five were off by 0.8 eV on average (about 80%). RPBE has no dispersion term, so can put a state that dispersion binds, as it does a large adsorbed molecule, far too high. The methods' agreement is therefore also counted without it."}], "members": [{"member": "0, (*N)₂(*NH)SiF, bond to *N (a back bond)", "note": "Its own record lists a doubt. It's to the lowest product found, which is at another bond or site than the path. The path's own is +0.64 eV in r²SCAN+rVV10.", "r²SCAN+rVV10": -0.17, "CCSD(T) on a cluster": -0.01, "HSE06-D3(BJ)": -0.04, "rev-vdW-DF2": -0.08, "RPBE": 0.38, "ωB97M-V": -0.05}, {"member": "0, (*N)₂(*NH)SiF, bond to *NH (a back bond)", "note": "Its own record lists a doubt. The bond may stay as a dative one, so this is an addition across it.", "r²SCAN+rVV10": 0.54, "CCSD(T) on a cluster": 0.68, "HSE06-D3(BJ)": 0.65, "rev-vdW-DF2": 0.61, "RPBE": 1.23, "ωB97M-V": 0.64}, {"member": "1, (*N)₂SiF₂, bond to *N (a back bond)", "note": "Its own record lists a doubt. It's to the lowest product found. The path's own is -0.68 eV in r²SCAN+rVV10. The lowest product also has Si85–N99 parted, which its energy includes.", "r²SCAN+rVV10": -1.3, "HSE06-D3(BJ)": -1.12, "rev-vdW-DF2": -1.16, "RPBE": -0.98, "ωB97M-V": -1.25}, {"member": "2, (*N)SiF₃, bond to *N (a back bond)", "note": "Its own record lists a doubt. It counts from a form of the surface 0.13 eV below the prepared one.", "r²SCAN+rVV10": -0.21, "CCSD(T) on a cluster": -0.26, "HSE06-D3(BJ)": -0.12, "rev-vdW-DF2": -0.25, "RPBE": -0.69, "ωB97M-V": -0.17}], "agreement": {"margin": 0.03, "all methods but CCSD(T) on a cluster and RPBE": {"on_each_member's_sign": {"agree": 4, "disagree": 0}, "on_each_pair's_order": {"agree": 6, "disagree": 0}}, "all methods": {"on_each_member's_sign": {"agree": 3, "disagree": 1}, "on_each_pair's_order": {"agree": 6, "disagree": 0}}, "HSE06-D3(BJ) against r²SCAN+rVV10": {"on_each_member's_sign": {"agree": 4, "disagree": 0}, "on_each_pair's_order": {"agree": 6, "disagree": 0}, "mean_difference": 0.127, "mean_absolute_difference_as_percent_of_the_mean_size": 23.0, "mean_absolute_difference_in_changes_between_members_as_percent_of_their_mean_size": 5.2}, "rev-vdW-DF2 against r²SCAN+rVV10": {"on_each_member's_sign": {"agree": 4, "disagree": 0}, "on_each_pair's_order": {"agree": 6, "disagree": 0}, "mean_difference": 0.065, "mean_absolute_difference_as_percent_of_the_mean_size": 15.3, "mean_absolute_difference_in_changes_between_members_as_percent_of_their_mean_size": 10.1}, "ωB97M-V against r²SCAN+rVV10": {"on_each_member's_sign": {"agree": 4, "disagree": 0}, "on_each_pair's_order": {"agree": 6, "disagree": 0}, "mean_difference": 0.0775, "mean_absolute_difference_as_percent_of_the_mean_size": 14.0, "mean_absolute_difference_in_changes_between_members_as_percent_of_their_mean_size": 5.2}, "RPBE against r²SCAN+rVV10": {"on_each_member's_sign": {"agree": 3, "disagree": 1}, "on_each_pair's_order": {"agree": 6, "disagree": 0}, "mean_difference": 0.27, "mean_absolute_difference_as_percent_of_the_mean_size": 91.9, "mean_absolute_difference_in_changes_between_members_as_percent_of_their_mean_size": 67.3}, "CCSD(T) on a cluster against r²SCAN+rVV10": {"on_each_member's_sign": {"agree": 2, "disagree": 0, "too_close_to_tell": 1}, "on_each_pair's_order": {"agree": 3, "disagree": 0}, "mean_difference": 0.0833, "mean_absolute_difference_as_percent_of_the_mean_size": 38.0, "mean_absolute_difference_in_changes_between_members_as_percent_of_their_mean_size": 28.0}}}]}